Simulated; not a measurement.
{"material": "P6₃/mmc Sr(0001) on Fm-3m Th(111)", "family": "joints between two conductors", "design": {"substrate": "Th", "film": "Sr", "fit": 1}, "method": "One abrupt interface between two stoichiometric slabs in vacuum, at 0 K, with the film strained to the substrate. Indices are on the axes of each space group's standard setting. Each crystal was relaxed beforehand in r²SCAN+rVV10 in VASP. The learned potential PET-MAD ranked its faces and endings, and with D3 chose the arrangement, and but for magnetic metals and some other magnets set the film's thinning and inner displacements and each slab's far face, which DFT holds as they are. r²SCAN+rVV10 in our DFT code (PAW, 480 eV, dipole correction) relaxed up to 6 Å on each side of the interface, and the same atoms of each slab alone, for up to three pairs of endings. The values are those of the pair with the highest work of separation less the cost of its two cuts, which is the potential's less what the bare slabs gain in DFT.", "check_against_measurements": {"summary": "The works were compared with published values for 30 pairs. The 6 pairs of solid elements, whose values rest on estimated surface energies, were 0.27 J/m² off (root mean square), but the 24 of a metal on a carbide, nitride or boride, mostly measured as liquid drops and then raised by 28% (the median by which the solid metals' calculated surface energies exceed their liquids' measured surface tensions), were 1.3 J/m² too high on average, and their differences hardly beat predicting none (1.15 against 1.26 J/m²). The work functions of 41 faces, nearly all of elements, were 0.31 eV off, and 0.11 eV too low on average. Works between other compounds, and the distance, are unchecked. About a fifth of the library was added after this comparison: most of its magnets, ordered alloys and semimetals, every crystal of over 24 atoms, and those with Pr, Nd or a noble gas.", "properties": {"work of separation": {"bar": "missed, with an error in a change of 1.18 J/m², against a bar of 0.45 and 1.44 for predicting no change", "least_change_taken_as_resolved": "1.45 J/m²"}, "contact potential": {"bar": "missed, with an error in a change of 0.41 eV, against a bar of 0.30 and 0.82 for predicting no change", "least_change_taken_as_resolved": "0.45 eV"}}}, "warnings": ["Nothing tests how far the two crystals would react in time, or whether this interface could be grown. Other faces, endings or oxygen contents can give very different values."], "substrate": {"formula": "Th", "space_group": "Fm-3m", "lattice_lengths_A": [5.022, 5.022, 5.022], "face": "(111)", "cells_in_the_ending": 1, "outer_planes_before_relaxing": "Th, Th at 2.9 Å", "bare_work_function_eV": 3.59}, "film": {"formula": "Sr", "space_group": "P6_3/mmc", "lattice_lengths_A": [4.275, 4.275, 7.102], "face": "(0001)", "cells_in_the_ending": 1, "outer_planes_before_relaxing": "Sr, Sr at 3.6 Å", "note": "The lattice lengths are the unstrained crystal's, and the bare levels the strained film's.", "bare_work_function_eV": 2.83}, "fit": "9 cells of Sr(0001) on 13 of Th(111), with [2-1-10] along [3-41], in 142.0 Å² and 88 atoms; the film is strained by −0.2% and −0.2% in the plane and +0.1% along its normal", "values": {"work_of_separation_J_per_m2": 1.21, "shortest_distance_across_A": 3.56, "contact_potential_eV": -0.76}, "standard_errors": {}, "definitions": {"work_of_separation_J_per_m2": "The energy to part the interface into two relaxed slabs, with the film still strained.", "shortest_distance_across_A": "The shortest distance between an atom of the substrate and one of the film.", "contact_potential_eV": "The film's work function less the substrate's, on the bare faces that join."}, "search": ["the learned potential PET-MAD, with D3's dispersion, relaxed 32 placings, and has a work of separation of 1.15 J/m² for this one", "Sr ends, before relaxing and in one cell of its face, in Sr, Sr at 3.6 Å"], "other_endings": [], "bonding": "shortest distance across 3.56 Å (Sr–Th, the film's atom first); contacts within 1.17 times their covalent radii and 0.7 Å of both atoms' shortest: Sr–Th 14.8 per nm² at 3.56–4.29 Å", "structure": {"cell_A": [[-3.551, 12.301, 0.0], [-8.877, -9.226, 0.0], [0.0, 0.0, 35.84]], "symbols": "Th Th Th Th Th Th Th Th Th Th Th Th Th Th Th Th Th Th Th Th Th Th Th Th Th Th Th Th Th Th Th Th Th Th Th Th Th Th Th Th Th Th Th Th Th Th Th Th Th Th Th Th Sr Sr Sr Sr Sr Sr Sr Sr Sr Sr Sr Sr Sr Sr Sr Sr Sr Sr Sr Sr Sr Sr Sr Sr Sr Sr Sr Sr Sr Sr Sr Sr Sr Sr Sr Sr", "substrate_atoms": 52, "positions_from_the_learned_potential_A": [[-7.1, 6.19, 6.85], [-5.33, -5.12, 9.6], [-7.13, -4.17, 12.46], [-7.01, -6.27, 15.29], [-5.33, -3.04, 6.85], [-7.1, -2.04, 9.6], [-8.9, -1.01, 12.46], [-8.85, -3.02, 15.25], [-7.1, 0.04, 6.85], [-8.88, 1.03, 9.6], [-10.66, 2.07, 12.45], [-10.75, 0.07, 15.21], [-5.33, 9.26, 6.85], [-3.55, -2.04, 9.6], [-5.35, -1.1, 12.48], [-5.32, -3.23, 15.24], [-3.55, 0.04, 6.85], [-5.33, 1.03, 9.6], [-7.04, 2.02, 12.47], [-7.08, -0.01, 15.33], [-5.33, 3.11, 6.85], [-7.1, 4.11, 9.6], [-8.86, 5.07, 12.4], [-8.81, 3.03, 15.25], [-8.88, -9.19, 6.85], [-1.78, 1.03, 9.6], [-3.49, 2.01, 12.46], [-3.57, -0.03, 15.26], [-1.78, 3.11, 6.85], [-3.55, 4.11, 9.6], [-5.27, 5.09, 12.34], [-5.16, 3.11, 15.2], [-3.55, 6.19, 6.85], [-5.33, 7.18, 9.6], [-7.14, 8.14, 12.36], [-7.0, 6.05, 15.06], [-8.88, 3.11, 6.85], [-10.65, 4.11, 9.6], [-8.87, -7.21, 12.46], [-0.1, -0.02, 15.3], [-7.1, -6.11, 6.85], [-8.88, -5.12, 9.6], [-1.75, 5.1, 12.4], [-1.67, 3.18, 15.31], [-8.88, -3.04, 6.85], [-10.65, -2.04, 9.6], [-3.56, 8.21, 12.35], [-3.49, 6.23, 15.04], [-10.65, 0.04, 6.85], [-3.55, 10.26, 9.6], [-1.79, -1.05, 12.39], [-5.4, 9.18, 15.04], [-11.25, 1.07, 28.99], [-9.47, -0.63, 25.54], [-11.25, 1.07, 22.02], [-9.38, -0.72, 18.48], [-8.88, -7.13, 28.99], [-10.66, 3.47, 25.54], [-8.88, -7.14, 22.06], [-10.63, 3.45, 18.49], [-10.06, -3.03, 28.99], [-8.29, -4.73, 25.54], [-10.08, -3.05, 22.04], [-8.27, -4.78, 18.51], [-8.29, 4.15, 28.99], [-6.51, 2.44, 25.54], [-8.3, 4.17, 22.03], [-6.56, 2.41, 18.46], [-5.92, -4.05, 28.99], [-7.7, 6.54, 25.54], [-5.93, -4.03, 22.03], [-7.76, 6.59, 18.44], [-7.1, 0.05, 28.99], [-5.33, -1.66, 25.54], [-7.11, 0.05, 22.05], [-5.29, -1.59, 18.48], [-5.33, 7.22, 28.99], [-3.55, 5.52, 25.54], [-5.33, 7.21, 22.01], [-3.55, 5.39, 18.43], [-2.96, -0.98, 28.99], [-4.74, 9.62, 25.54], [-2.95, -1.0, 22.05], [-4.62, 9.61, 18.44], [-4.15, 3.12, 28.99], [-2.37, 1.42, 25.54], [-4.16, 3.1, 22.03], [-2.31, 1.37, 18.52]], "relaxed_positions_A": [[-7.1, 6.19, 6.85], [-5.33, -5.12, 9.6], [-7.11, -4.1, 12.49], [-7.09, -6.21, 15.41], [-5.33, -3.04, 6.85], [-7.1, -2.04, 9.6], [-8.88, -0.99, 12.48], [-8.92, -3.06, 15.36], [-7.1, 0.04, 6.85], [-8.88, 1.03, 9.6], [-10.66, 2.08, 12.49], [-10.74, 0.04, 15.34], [-5.33, 9.26, 6.85], [-3.55, -2.04, 9.6], [-5.34, -1.03, 12.49], [-5.34, -3.16, 15.35], [-3.55, 0.04, 6.85], [-5.33, 1.03, 9.6], [-7.08, 2.07, 12.48], [-7.12, -0.0, 15.4], [-5.33, 3.11, 6.85], [-7.1, 4.11, 9.6], [-8.88, 5.13, 12.46], [-8.86, 3.08, 15.36], [-8.88, -9.19, 6.85], [-1.78, 1.03, 9.6], [-3.52, 2.06, 12.48], [-3.57, -0.01, 15.35], [-1.78, 3.11, 6.85], [-3.55, 4.11, 9.6], [-5.3, 5.14, 12.42], [-5.28, 3.1, 15.33], [-3.55, 6.19, 6.85], [-5.33, 7.18, 9.6], [-7.12, 8.2, 12.43], [-7.08, 6.12, 15.26], [-8.88, 3.11, 6.85], [-10.65, 4.11, 9.6], [-8.87, -7.16, 12.5], [-0.07, 0.01, 15.41], [-7.1, -6.11, 6.85], [-8.88, -5.12, 9.6], [-1.76, 5.15, 12.45], [-1.77, 3.13, 15.41], [-8.88, -3.04, 6.85], [-10.65, -2.04, 9.6], [-3.56, 8.23, 12.42], [-3.57, 6.21, 15.27], [-10.65, 0.04, 6.85], [-3.55, 10.26, 9.6], [-1.78, -1.01, 12.46], [-5.4, 9.2, 15.27], [-11.24, 1.04, 29.25], [-9.47, -0.66, 25.8], [-11.23, 1.06, 22.28], [-9.43, -0.68, 18.75], [-8.88, -7.16, 29.25], [-10.65, 3.44, 25.8], [-8.87, -7.14, 22.28], [-10.63, 3.48, 18.75], [-10.06, -3.06, 29.25], [-8.29, -4.76, 25.8], [-10.07, -3.04, 22.28], [-8.31, -4.76, 18.75], [-8.29, 4.12, 29.25], [-6.51, 2.41, 25.8], [-8.27, 4.15, 22.28], [-6.54, 2.42, 18.75], [-5.92, -4.08, 29.25], [-7.7, 6.51, 25.8], [-5.92, -4.06, 22.28], [-7.73, 6.59, 18.74], [-7.1, 0.02, 29.25], [-5.33, -1.69, 25.8], [-7.09, 0.04, 22.28], [-5.3, -1.63, 18.75], [-5.33, 7.19, 29.25], [-3.55, 5.49, 25.8], [-5.32, 7.21, 22.28], [-3.57, 5.43, 18.74], [-2.96, -1.01, 29.25], [-4.74, 9.59, 25.8], [-2.94, -1.0, 22.28], [-4.65, 9.61, 18.74], [-4.14, 3.09, 29.25], [-2.37, 1.39, 25.8], [-4.14, 3.1, 22.28], [-2.34, 1.37, 18.75]], "largest_force_eV_per_A": 0.06}, "run_times": ["structure search with the learned potential PET-MAD and D3 (88 atoms): 80 s on 16 vCPUs (AMD EPYC).", "r²SCAN+rVV10 relaxation of a slab in our DFT code, 3 runs (36 to 88 atoms): 64 to 3,052 s each on 16 vCPUs (AMD EPYC).", "r²SCAN+rVV10 single point of a slab in our DFT code (88 atoms): 410 s on 60 vCPUs (AMD EPYC).", "r²SCAN+rVV10 single point of a slab in our DFT code, 2 runs (36 to 52 atoms): 91 to 435 s each on 16 vCPUs (AMD EPYC).", "r²SCAN+rVV10 single point of a slab in our DFT code, with no result as it stopped with an error, 2 runs: 430 to 502 s each on 16 vCPUs (AMD EPYC, Intel Xeon)."]}